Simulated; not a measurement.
{"formula": "Na2HPO3·5H2O", "space_group": "Pmn2_1", "property": "Bader charges", "method": {"name": "r²SCAN+rVV10, with Bader's analysis of the density", "program": "our DFT code", "known_error": "In our tests on over 100 crystals, our DFT code's and VASP's mean charges of an element differed by 0.01 e in the median, and by about 0.3 e at most, in perchlorates, where our DFT code's match a calculation with all the electrons."}, "notes": ["Sites are numbered by element in the order of the structure's list, and are given only where an element's atoms differ by 0.05 e or more.", "A Bader charge is not an oxidation state: in a salt it's usually smaller, and in an alloy it also counts how the atoms share the space.", "Our own script averages the atoms' charges, and gives any maximum of the density on a bond between two like atoms of a non-metal or metalloid to those atoms.", "The remaining notes are on the crystal's structure and ground state.", "The gap in r²SCAN+rVV10 is typically 20 to 30% too narrow, by our tests."], "structure": {"cell": {"a": 7.061, "b": 6.401, "c": 8.981}, "sites": [["Na", "2a", 0, 0.0076, 0], ["Na", "2a", 0, 0.963, 0.424], ["H", "2a", 0, 0.3972, 0.4972], ["H", "4b", 0.1113, 0.6841, 0.1935], ["H", "4b", 0.1673, 0.9453, 0.7569], ["H", "4b", 0.2169, 0.3454, 0.8977], ["H", "4b", 0.208, 0.7137, 0.7969], ["H", "4b", 0.2517, 0.3651, 0.0683], ["P", "2a", 0, 0.3527, 0.6512], ["O", "2a", 0, 0.1162, 0.6669], ["O", "2a", 0, 0.776, 0.192], ["O", "4b", 0.1796, 0.4557, 0.7141], ["O", "4b", 0.2304, 0.8565, 0.8307], ["O", "4b", 0.2371, 0.2631, 0.9882]], "relaxed_in": "r²SCAN+rVV10", "starting_structure": "a measured one from the Crystallography Open Database"}, "values": {"mean_charges_e": {"Na": 0.89, "H": 0.51, "P": 3.66, "O": -1.38}, "charges_of_unlike_sites_e": {"H1": -0.6, "H2": 0.63, "H3": 0.62, "H4": 0.62, "H5": 0.62, "H6": 0.62, "O1": -1.56, "O2": -1.3, "O3": -1.54, "O4": -1.28, "O5": -1.28}, "mean_basin_volumes_Å3": {"Na": 8.6, "H": 2.6, "P": 3.7, "O": 18.7}}, "ground_state": {"method": "r²SCAN+rVV10", "program": "our DFT code", "energy_above_hull_meV_per_atom": 10, "magnetic_order": "none"}, "notes_on_the_results": {"notes": ["The remaining notes are on the crystal's structure and ground state.", "Its volume ends 5% smaller than in the measured structure from which it began. The calculation leaves out thermal and zero-point expansion."]}, "run_times": {"this_property": ["Our DFT code, r²SCAN+rVV10 single point with Bader charges (44 atoms, 96 k-points): 28 s on 16 vCPUs (AMD EPYC)."]}}